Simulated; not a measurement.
{"material": "amorphous Hf₀.₅Ti₀.₅O₁.₂₂N₀.₅₂ on Si", "family": "amorphous insulators on silicon, germanium and other cubic channels", "design": {"channel": "Si", "host": "Hf", "guest": "Ti", "share": 0.5, "nitrogen": 0.3}, "what": "one periodic stack of amorphous Hf₀.₅Ti₀.₅O₁.₂₂N₀.₅₂ and Si(001), with two interfaces", "formula": "Hf21Ti21N26O61Si88", "method": "A stack is periodic, with two abrupt interfaces on Si(001), and has no native oxide, interlayer, hydrogen or fixed charge. The insulator has just enough extra anions to take the electrons of the faces' cut bonds. The insulator was melted and quenched between the faces by the learned potential PET-MAD, with every mass set to 25 u, under restraints that keep the channel whole, its back bonds free of anions, the anions apart and the film unpolarised. Then r²SCAN relaxed it for up to about eight steps at one k-point, with the channel's inner planes held, and lined up the two sides by the potentials at their atoms. The insulator's edges are medians over 6 cells of the glass alone, which PET-MAD quenched and r²SCAN relaxed. They are from PBE0 with 1/ε∞ of exact exchange, in one snapshot of PET-MAD's zero-point and 300 K vibrations. The channel's edges are HSE06's at r²SCAN's lattice, with the valence edge raised as spin–orbit coupling raises r²SCAN's. The code is our DFT code, but for the channel's lattice and spin–orbit shift and the glass's ε∞, which are VASP's.", "check_against_measurements": {"summary": "This method failed its check, against internal photoemission from one group on 12 channels and photoemission from seven groups on silicon. Between channels, a change in the insulator's conduction edge over the channel's valence edge was 0.68 eV off (root mean square), where 0.5 was allowed and predicting no change gives 0.70. A change of insulator was 0.69 eV off for electrons, against 0.64, and 0.87 for holes, against 0.92. Without silica, both were about twice as far off as predicting no change. Against internal photoemission, the conduction edges of insulators other than silica lay 0.5 eV too low on silicon, on average, and 0.5 eV too high on germanium. Barriers for holes were 0.7 eV too high on average, and Al₂O₃'s and HfO₂'s on silicon 0.9 to 2.3 eV too high. Nine of the alloy channels weren't compared, SiGe among them. The channel's gap, which the barrier for electrons subtracts, is unchecked, as are the density, the permittivity and the bonds.", "properties": {}}, "caveats": ["The potential feels no long-range field, and it sets where the ions near the interface end up, and so the interface's dipole. Melting eight pairs again in r²SCAN moved their mean barriers by up to 0.7 eV, and the standard errors leave that out.", "A stack has a gap if r²SCAN gives it over 0.3 eV at its one k-point. The others are averaged in, and the mean is unsound if they are the majority.", "By our own rule, a cell is partly crystallised if its cations' strongest Bragg peak is over half a perfect crystal's. Glassy ones have 0.15 to 0.4 of it, and some lie between.", "The hybrid's gaps of these glasses can miss those of real films by about 2 eV either way. Silica's is 9.9 eV against a measured 8.9 (Afanas'ev and Stesmans, 2000)."], "against_photoemission": "This very pair wasn't compared. In the check's Al₂Hf₂O₇ on Si, the insulator's conduction edge over the channel's valence edge is 0.76 eV below one group's measured value, and the barrier for holes is 1.77 eV above one group's measured value. In the check's HfO₂ on Si, the insulator's conduction edge over the channel's valence edge is 0.65 eV below the median of 3 series of measurements (whose values span 0.1 eV), and the barrier for holes is 1.12 eV above the median of 6 series of measurements (whose values span 0.6 eV). In the check's Hf₀.₇Si₀.₃O₂ on Si, the insulator's conduction edge over the channel's valence edge is 0.37 eV below the median of 2 series of measurements (whose values span 0.5 eV), and the barrier for holes is 1.20 eV above the median of 2 series of measurements (whose values span 0.6 eV). In the check's Hf₀.₉Si₀.₁O₂ on Si, the insulator's conduction edge over the channel's valence edge is 0.25 eV below one group's measured value, and the barrier for holes is 0.63 eV above one group's measured value. In the check's TiO₂ on Si, the barrier for holes is 1.13 eV above one group's measured value. Nitrogen moves the valence edge, and this design may miss by another amount.", "this_stack": {"electron_barrier_ev": 0.085, "hole_barrier_ev": 2.244, "r2scan_gap_at_one_k_point_ev": 0.555}, "mean_of_all_stacks": {"electron_barrier_ev": null, "hole_barrier_ev": null, "percent_with_a_gap": 40.0}, "partly_crystallised": false, "strongest_bragg_peak_of_the_cations": 0.288, "mean_atom_of_the_channel_faces": {"bonds_to_insulator_anions": 2.0, "bonds_to_insulator_cations": 0.0, "bonds_along_the_face": 0.0, "share_with_under_four_bonds": 0.0}, "largest_force_left_ev_angstrom": 0.101, "quench_ps": 13.8, "structure_from_learned_potential": {"lattice_angstrom": [[10.88, 0.0, 0.0], [0.0, 10.88, 0.0], [0.0, 0.0, 29.343]], "sites_fractional": [["Si", 0.9648, 0.9594, 0.4648], ["Si", 0.2524, 0.2675, 0.4614], ["Si", 0.9695, 0.4759, 0.457], ["Si", 0.2815, 0.7556, 0.4698], ["Si", 0.4709, 0.9648, 0.4656], ["Si", 0.7664, 0.2705, 0.4652], ["Si", 0.4667, 0.4673, 0.4631], ["Si", 0.7657, 0.7526, 0.4677], ["Si", 0.1189, 0.3732, 0.4133], ["Si", 0.3687, 0.1175, 0.4201], ["Si", 0.1252, 0.8616, 0.4227], ["Si", 0.3756, 0.6214, 0.417], ["Si", 0.6188, 0.3683, 0.4183], ["Si", 0.8695, 0.1174, 0.4202], ["Si", 0.6239, 0.8669, 0.4207], ["Si", 0.8643, 0.6221, 0.4146], ["Si", 0.9945, 0.2415, 0.3709], ["Si", 0.2427, 0.9942, 0.3732], ["Si", 0.0002, 0.7463, 0.3719], ["Si", 0.2472, 0.5016, 0.3702], ["Si", 0.4957, 0.2418, 0.372], ["Si", 0.7436, 0.9972, 0.3725], ["Si", 0.5015, 0.7468, 0.3715], ["Si", 0.7406, 0.4954, 0.3703], ["Si", 0.125, 0.125, 0.3244], ["Si", 0.375, 0.375, 0.3244], ["Si", 0.125, 0.625, 0.3244], ["Si", 0.375, 0.875, 0.3244], ["Si", 0.625, 0.125, 0.3244], ["Si", 0.875, 0.375, 0.3244], ["Si", 0.625, 0.625, 0.3244], ["Si", 0.875, 0.875, 0.3244], ["Si", 0.0, 0.0, 0.2781], ["Si", 0.25, 0.25, 0.2781], ["Si", 0.0, 0.5, 0.2781], ["Si", 0.25, 0.75, 0.2781], ["Si", 0.5, 0.0, 0.2781], ["Si", 0.75, 0.25, 0.2781], ["Si", 0.5, 0.5, 0.2781], ["Si", 0.75, 0.75, 0.2781], ["Si", 0.125, 0.375, 0.2317], ["Si", 0.375, 0.125, 0.2317], ["Si", 0.125, 0.875, 0.2317], ["Si", 0.375, 0.625, 0.2317], ["Si", 0.625, 0.375, 0.2317], ["Si", 0.875, 0.125, 0.2317], ["Si", 0.625, 0.875, 0.2317], ["Si", 0.875, 0.625, 0.2317], ["Si", 0.0, 0.25, 0.1854], ["Si", 0.25, 0.0, 0.1854], ["Si", 0.0, 0.75, 0.1854], ["Si", 0.25, 0.5, 0.1854], ["Si", 0.5, 0.25, 0.1854], ["Si", 0.75, 0.0, 0.1854], ["Si", 0.5, 0.75, 0.1854], ["Si", 0.75, 0.5, 0.1854], ["Si", 0.125, 0.125, 0.139], ["Si", 0.375, 0.375, 0.139], ["Si", 0.125, 0.625, 0.139], ["Si", 0.375, 0.875, 0.139], ["Si", 0.625, 0.125, 0.139], ["Si", 0.875, 0.375, 0.139], ["Si", 0.625, 0.625, 0.139], ["Si", 0.875, 0.875, 0.139], ["Si", 0.9937, 0.0063, 0.0936], ["Si", 0.2506, 0.2546, 0.0881], ["Si", 0.0022, 0.4976, 0.0886], ["Si", 0.2545, 0.7487, 0.0935], ["Si", 0.4929, 0.0038, 0.0904], ["Si", 0.7492, 0.2573, 0.0927], ["Si", 0.5001, 0.4971, 0.0928], ["Si", 0.7531, 0.7513, 0.0909], ["Si", 0.1309, 0.3802, 0.0369], ["Si", 0.3748, 0.1314, 0.0386], ["Si", 0.1267, 0.8809, 0.0527], ["Si", 0.3791, 0.6219, 0.0466], ["Si", 0.6262, 0.38, 0.0445], ["Si", 0.8809, 0.1435, 0.0463], ["Si", 0.6219, 0.8779, 0.0461], ["Si", 0.8829, 0.6302, 0.0418], ["Si", 0.0221, 0.2351, 0.9902], ["Si", 0.2154, 0.0172, 0.0], ["Si", 0.0404, 0.7435, 0.0007], ["Si", 0.2397, 0.5388, 0.9919], ["Si", 0.5294, 0.2386, 0.9934], ["Si", 0.7286, 0.0351, 0.0079], ["Si", 0.5168, 0.7303, 0.9997], ["Si", 0.7286, 0.5293, 0.9979], ["Ti", 0.1144, 0.6083, 0.5459], ["O", 0.3784, 0.831, 0.6049], ["Hf", 0.6928, 0.0598, 0.9115], ["N", 0.0832, 0.5628, 0.6711], ["O", 0.7179, 0.3437, 0.6848], ["Ti", 0.9508, 0.8327, 0.7312], ["O", 0.7179, 0.2295, 0.6063], ["Ti", 0.3394, 0.309, 0.8055], ["N", 0.18, 0.1786, 0.7574], ["O", 0.4806, 0.6442, 0.761], ["O", 0.9716, 0.3046, 0.9444], ["Ti", 0.6077, 0.3896, 0.6386], ["N", 0.5933, 0.8104, 0.6857], ["O", 0.7867, 0.0305, 0.6663], ["N", 0.6156, 0.0665, 0.7467], ["Hf", 0.5341, 0.801, 0.8649], ["O", 0.3184, 0.4018, 0.7508], ["N", 0.3753, 0.8644, 0.4937], ["N", 0.5082, 0.5149, 0.5155], ["O", 0.6591, 0.8662, 0.9096], ["N", 0.3626, 0.8821, 0.8759], ["N", 0.9624, 0.7803, 0.8024], ["Ti", 0.1806, 0.6456, 0.7121], ["O", 0.8031, 0.9812, 0.9631], ["Hf", 0.5639, 0.5457, 0.818], ["O", 0.9831, 0.8317, 0.959], ["O", 0.0195, 0.3163, 0.6825], ["N", 0.7131, 0.2372, 0.5186], ["Ti", 0.0998, 0.4848, 0.816], ["O", 0.8593, 0.7565, 0.5956], ["Hf", 0.358, 0.201, 0.6394], ["Ti", 0.5635, 0.0727, 0.8071], ["Ti", 0.7946, 0.1996, 0.8238], ["O", 0.5426, 0.5234, 0.6711], ["O", 0.2216, 0.4849, 0.575], ["O", 0.3396, 0.6359, 0.6879], ["Ti", 0.9392, 0.6251, 0.6403], ["O", 0.4949, 0.9061, 0.8047], ["O", 0.0099, 0.0176, 0.5133], ["Ti", 0.3922, 0.4597, 0.5605], ["O", 0.7156, 0.4783, 0.8502], ["N", 0.7156, 0.0313, 0.8365], ["O", 0.2448, 0.6602, 0.5104], ["O", 0.2012, 0.2403, 0.5997], ["Hf", 0.8268, 0.0696, 0.7332], ["Ti", 0.3319, 0.5062, 0.8791], ["O", 0.137, 0.807, 0.7199], ["N", 0.8057, 0.2531, 0.756], ["O", 0.8446, 0.5449, 0.764], ["O", 0.9517, 0.2519, 0.5837], ["O", 0.7772, 0.4732, 0.9504], ["O", 0.4625, 0.3346, 0.5954], ["N", 0.9317, 0.0778, 0.8019], ["O", 0.4619, 0.0793, 0.5968], ["N", 0.7538, 0.9891, 0.5809], ["Hf", 0.8633, 0.3921, 0.8994], ["O", 0.5243, 0.0263, 0.5135], ["O", 0.4965, 0.3159, 0.9467], ["N", 0.6611, 0.7195, 0.8151], ["N", 0.1566, 0.6648, 0.9741], ["Ti", 0.4425, 0.5196, 0.7244], ["N", 0.6277, 0.1243, 0.9772], ["O", 0.455, 0.5831, 0.5928], ["Hf", 0.6134, 0.836, 0.7548], ["O", 0.5599, 0.4289, 0.7592], ["Ti", 0.8289, 0.8232, 0.9255], ["Ti", 0.9337, 0.869, 0.5562], ["O", 0.5021, 0.2647, 0.6784], ["O", 0.0297, 0.5475, 0.4994], ["O", 0.5264, 0.1141, 0.8853], ["Hf", 0.6214, 0.1121, 0.5615], ["O", 0.4372, 0.7654, 0.9548], ["O", 0.1284, 0.8297, 0.8819], ["O", 0.6317, 0.6402, 0.9834], ["O", 0.9925, 0.5215, 0.5898], ["N", 0.6975, 0.4638, 0.5849], ["N", 0.1604, 0.6037, 0.7747], ["O", 0.7052, 0.6718, 0.5087], ["N", 0.7947, 0.8927, 0.7562], ["O", 0.2384, 0.0097, 0.5607], ["O", 0.2058, 0.6168, 0.8627], ["N", 0.2038, 0.3556, 0.8392], ["O", 0.6202, 0.741, 0.5985], ["Hf", 0.0722, 0.9779, 0.9185], ["N", 0.4509, 0.6308, 0.8694], ["Hf", 0.5643, 0.2911, 0.8845], ["Ti", 0.3817, 0.9413, 0.5597], ["O", 0.8798, 0.7705, 0.6781], ["Hf", 0.0788, 0.1964, 0.8181], ["Hf", 0.6177, 0.2613, 0.7363], ["O", 0.9919, 0.008, 0.5986], ["Ti", 0.7973, 0.3342, 0.5627], ["N", 0.1035, 0.1064, 0.9727], ["Hf", 0.7359, 0.8478, 0.6391], ["Hf", 0.8785, 0.41, 0.7208], ["Ti", 0.1641, 0.3215, 0.7242], ["Hf", 0.103, 0.1312, 0.557], ["O", 0.9388, 0.288, 0.8446], ["O", 0.1692, 0.22, 0.5031], ["N", 0.8706, 0.8511, 0.4913], ["N", 0.9969, 0.9935, 0.7158], ["Ti", 0.3074, 0.9978, 0.8391], ["O", 0.3079, 0.5089, 0.9417], ["O", 0.8385, 0.6956, 0.8919], ["O", 0.2539, 0.3508, 0.6693], ["N", 0.7464, 0.2402, 0.8912], ["O", 0.042, 0.3806, 0.7671], ["O", 0.6155, 0.2435, 0.8111], ["Ti", 0.8526, 0.0969, 0.6141], ["Hf", 0.1435, 0.7609, 0.8161], ["Hf", 0.8356, 0.6332, 0.8232], ["O", 0.2803, 0.0667, 0.6756], ["O", 0.355, 0.3685, 0.4819], ["Hf", 0.2743, 0.7529, 0.9212], ["O", 0.9013, 0.9458, 0.8871], ["N", 0.4436, 0.3984, 0.8449], ["Ti", 0.6188, 0.6009, 0.5557], ["O", 0.2257, 0.9199, 0.7904], ["O", 0.2296, 0.9209, 0.9547], ["O", 0.3881, 0.1395, 0.8118], ["O", 0.8727, 0.3759, 0.4821], ["O", 0.9676, 0.518, 0.8544], ["Hf", 0.1791, 0.0028, 0.7256], ["Ti", 0.8593, 0.9349, 0.8206], ["Hf", 0.4741, 0.7151, 0.6438], ["O", 0.066, 0.7678, 0.5575], ["O", 0.158, 0.078, 0.8645], ["O", 0.8387, 0.5247, 0.6659], ["Hf", 0.1049, 0.3952, 0.625]]}, "structure_after_r2scan": {"lattice_angstrom": [[10.88, 0.0, 0.0], [0.0, 10.88, 0.0], [0.0, 0.0, 29.343]], "sites_fractional": [["Si", 0.9696, 0.9631, 0.4647], ["Si", 0.2593, 0.2695, 0.4621], ["Si", 0.9693, 0.4735, 0.4592], ["Si", 0.2805, 0.7551, 0.469], ["Si", 0.4697, 0.9633, 0.4657], ["Si", 0.764, 0.2671, 0.4634], ["Si", 0.473, 0.4703, 0.4628], ["Si", 0.7703, 0.7561, 0.4684], ["Si", 0.1206, 0.3732, 0.4153], ["Si", 0.3711, 0.1181, 0.4205], ["Si", 0.1256, 0.862, 0.4229], ["Si", 0.3782, 0.6225, 0.417], ["Si", 0.6203, 0.3692, 0.4172], ["Si", 0.8718, 0.1174, 0.4197], ["Si", 0.6246, 0.8669, 0.4217], ["Si", 0.8671, 0.6216, 0.4162], ["Si", 0.9964, 0.2434, 0.371], ["Si", 0.2438, 0.9946, 0.3731], ["Si", 0.0006, 0.7464, 0.3719], ["Si", 0.2476, 0.5018, 0.3706], ["Si", 0.4959, 0.2421, 0.3714], ["Si", 0.7441, 0.9969, 0.3724], ["Si", 0.5028, 0.7477, 0.3711], ["Si", 0.7433, 0.4972, 0.3702], ["Si", 0.125, 0.125, 0.3244], ["Si", 0.375, 0.375, 0.3244], ["Si", 0.125, 0.625, 0.3244], ["Si", 0.375, 0.875, 0.3244], ["Si", 0.625, 0.125, 0.3244], ["Si", 0.875, 0.375, 0.3244], ["Si", 0.625, 0.625, 0.3244], ["Si", 0.875, 0.875, 0.3244], ["Si", 0.0, 0.0, 0.2781], ["Si", 0.25, 0.25, 0.2781], ["Si", 0.0, 0.5, 0.2781], ["Si", 0.25, 0.75, 0.2781], ["Si", 0.5, 0.0, 0.2781], ["Si", 0.75, 0.25, 0.2781], ["Si", 0.5, 0.5, 0.2781], ["Si", 0.75, 0.75, 0.2781], ["Si", 0.125, 0.375, 0.2317], ["Si", 0.375, 0.125, 0.2317], ["Si", 0.125, 0.875, 0.2317], ["Si", 0.375, 0.625, 0.2317], ["Si", 0.625, 0.375, 0.2317], ["Si", 0.875, 0.125, 0.2317], ["Si", 0.625, 0.875, 0.2317], ["Si", 0.875, 0.625, 0.2317], ["Si", 0.0, 0.25, 0.1854], ["Si", 0.25, 0.0, 0.1854], ["Si", 0.0, 0.75, 0.1854], ["Si", 0.25, 0.5, 0.1854], ["Si", 0.5, 0.25, 0.1854], ["Si", 0.75, 0.0, 0.1854], ["Si", 0.5, 0.75, 0.1854], ["Si", 0.75, 0.5, 0.1854], ["Si", 0.125, 0.125, 0.139], ["Si", 0.375, 0.375, 0.139], ["Si", 0.125, 0.625, 0.139], ["Si", 0.375, 0.875, 0.139], ["Si", 0.625, 0.125, 0.139], ["Si", 0.875, 0.375, 0.139], ["Si", 0.625, 0.625, 0.139], ["Si", 0.875, 0.875, 0.139], ["Si", 0.9937, 0.0069, 0.0944], ["Si", 0.2527, 0.2519, 0.0889], ["Si", 0.0028, 0.4963, 0.0894], ["Si", 0.255, 0.7488, 0.0944], ["Si", 0.4939, 0.0033, 0.0906], ["Si", 0.7497, 0.2571, 0.0927], ["Si", 0.5014, 0.4977, 0.0929], ["Si", 0.7516, 0.7511, 0.0914], ["Si", 0.1331, 0.3768, 0.0385], ["Si", 0.3774, 0.1307, 0.0383], ["Si", 0.1268, 0.881, 0.0544], ["Si", 0.3827, 0.6271, 0.0472], ["Si", 0.6267, 0.3801, 0.0442], ["Si", 0.8819, 0.1425, 0.0465], ["Si", 0.622, 0.8778, 0.046], ["Si", 0.8806, 0.6282, 0.0434], ["Si", 0.0262, 0.2313, 0.9915], ["Si", 0.2182, 0.0132, 0.002], ["Si", 0.0364, 0.7429, 0.0048], ["Si", 0.242, 0.5385, 0.9966], ["Si", 0.5315, 0.2403, 0.9929], ["Si", 0.7288, 0.0355, 0.0089], ["Si", 0.5205, 0.7321, 0.9981], ["Si", 0.7305, 0.5276, 0.9981], ["Ti", 0.12, 0.6096, 0.546], ["O", 0.3974, 0.8318, 0.6049], ["Hf", 0.7048, 0.0624, 0.9123], ["N", 0.0858, 0.5652, 0.6791], ["O", 0.7321, 0.3404, 0.684], ["Ti", 0.9671, 0.8309, 0.734], ["O", 0.7198, 0.2302, 0.6042], ["Ti", 0.3504, 0.3099, 0.8063], ["N", 0.1848, 0.1768, 0.7595], ["O", 0.4745, 0.628, 0.7635], ["O", 0.9804, 0.3051, 0.9458], ["Ti", 0.6217, 0.3894, 0.6371], ["N", 0.6032, 0.8162, 0.689], ["O", 0.8023, 0.0345, 0.6673], ["N", 0.627, 0.0644, 0.749], ["Hf", 0.5361, 0.7946, 0.8676], ["O", 0.3224, 0.4014, 0.7522], ["N", 0.3701, 0.8663, 0.4938], ["N", 0.52, 0.5152, 0.5152], ["O", 0.6656, 0.8694, 0.9085], ["N", 0.3442, 0.85, 0.87], ["N", 0.9777, 0.785, 0.8059], ["Ti", 0.1956, 0.6481, 0.7161], ["O", 0.8038, 0.9792, 0.9646], ["Hf", 0.5751, 0.5436, 0.8168], ["O", 0.9804, 0.8301, 0.9629], ["O", 0.0314, 0.3158, 0.6823], ["N", 0.707, 0.233, 0.5164], ["Ti", 0.113, 0.4855, 0.8175], ["O", 0.8776, 0.7649, 0.599], ["Hf", 0.3669, 0.2065, 0.6389], ["Ti", 0.5764, 0.0834, 0.8107], ["Ti", 0.8135, 0.203, 0.8239], ["O", 0.5545, 0.522, 0.6704], ["O", 0.2325, 0.4905, 0.5766], ["O", 0.3505, 0.6341, 0.6882], ["Ti", 0.9488, 0.6296, 0.6444], ["O", 0.5023, 0.9173, 0.8113], ["O", 0.0178, 0.0208, 0.5131], ["Ti", 0.4014, 0.4649, 0.5598], ["O", 0.7246, 0.4759, 0.8516], ["N", 0.7302, 0.0349, 0.8371], ["O", 0.2491, 0.6529, 0.5085], ["O", 0.202, 0.2439, 0.6024], ["Hf", 0.8453, 0.0719, 0.7333], ["Ti", 0.3511, 0.5025, 0.8827], ["O", 0.152, 0.8089, 0.7175], ["N", 0.8212, 0.2545, 0.7562], ["O", 0.852, 0.5462, 0.7655], ["O", 0.9478, 0.2461, 0.5789], ["O", 0.7808, 0.4706, 0.9506], ["O", 0.4701, 0.3404, 0.5954], ["N", 0.9465, 0.0805, 0.8042], ["O", 0.4619, 0.0848, 0.5962], ["N", 0.7531, 0.9888, 0.5824], ["Hf", 0.8759, 0.3942, 0.9004], ["O", 0.5236, 0.0202, 0.5146], ["O", 0.5013, 0.3189, 0.9455], ["N", 0.6646, 0.7219, 0.8159], ["N", 0.1524, 0.6609, 0.9798], ["Ti", 0.4502, 0.5104, 0.7233], ["N", 0.6323, 0.1273, 0.9771], ["O", 0.4655, 0.588, 0.592], ["Hf", 0.6281, 0.8574, 0.7561], ["O", 0.5689, 0.4217, 0.7584], ["Ti", 0.833, 0.8219, 0.9272], ["Ti", 0.9424, 0.8724, 0.5558], ["O", 0.5125, 0.2638, 0.6787], ["O", 0.0243, 0.5405, 0.5038], ["O", 0.5405, 0.1208, 0.8842], ["Hf", 0.6207, 0.1117, 0.5611], ["O", 0.4486, 0.7695, 0.9508], ["O", 0.1203, 0.808, 0.8907], ["O", 0.634, 0.639, 0.9831], ["O", 0.0101, 0.532, 0.5949], ["N", 0.7082, 0.462, 0.5844], ["N", 0.1728, 0.6139, 0.7797], ["O", 0.7147, 0.6773, 0.5113], ["N", 0.811, 0.8964, 0.7585], ["O", 0.2386, 0.0078, 0.5654], ["O", 0.2216, 0.6089, 0.8666], ["N", 0.2137, 0.3513, 0.8406], ["O", 0.64, 0.7318, 0.6042], ["Hf", 0.0808, 0.9715, 0.9203], ["N", 0.4693, 0.6193, 0.8713], ["Hf", 0.5826, 0.2998, 0.8851], ["Ti", 0.3828, 0.9419, 0.5596], ["O", 0.8878, 0.7723, 0.6823], ["Hf", 0.0975, 0.19, 0.8229], ["Hf", 0.6314, 0.2597, 0.7349], ["O", 0.9949, 0.0096, 0.5984], ["Ti", 0.8002, 0.3308, 0.5575], ["N", 0.1069, 0.1015, 0.9743], ["Hf", 0.7473, 0.8498, 0.6413], ["Hf", 0.8916, 0.4151, 0.7206], ["Ti", 0.1712, 0.3191, 0.7249], ["Hf", 0.1078, 0.1338, 0.5577], ["O", 0.9566, 0.2895, 0.8455], ["O", 0.1826, 0.2215, 0.5056], ["N", 0.8751, 0.8563, 0.4914], ["N", 0.0112, 0.9918, 0.7183], ["Ti", 0.3287, 0.9849, 0.8364], ["O", 0.3158, 0.5278, 0.9455], ["O", 0.8409, 0.6935, 0.8933], ["O", 0.2683, 0.3599, 0.6709], ["N", 0.763, 0.2407, 0.8913], ["O", 0.0568, 0.3925, 0.7655], ["O", 0.6332, 0.2473, 0.8117], ["Ti", 0.8542, 0.0992, 0.6121], ["Hf", 0.1627, 0.7633, 0.8243], ["Hf", 0.8456, 0.6386, 0.8239], ["O", 0.2907, 0.0766, 0.6771], ["O", 0.3615, 0.3724, 0.4822], ["Hf", 0.2704, 0.7363, 0.9276], ["O", 0.9081, 0.9464, 0.8899], ["N", 0.4563, 0.3967, 0.8448], ["Ti", 0.6286, 0.6016, 0.5565], ["O", 0.2356, 0.9182, 0.79], ["O", 0.2365, 0.9147, 0.9572], ["O", 0.3982, 0.1437, 0.8121], ["O", 0.8688, 0.373, 0.4837], ["O", 0.9787, 0.5218, 0.8543], ["Hf", 0.1927, 0.0029, 0.7258], ["Ti", 0.8735, 0.9387, 0.8222], ["Hf", 0.4874, 0.7149, 0.6456], ["O", 0.0748, 0.7704, 0.5542], ["O", 0.1728, 0.0621, 0.8657], ["O", 0.8426, 0.5302, 0.6674], ["Hf", 0.1234, 0.4048, 0.6277]]}, "definitions": "The barrier for holes is the channel's valence edge less the insulator's, and that for electrons is the insulator's conduction edge less the channel's. By our own rule, the glass's valence edge passes over one filled level for every 20 anions, which in oxides usually puts it 0.2 to 0.7 eV under the highest, and with nitrogen can put it further. Its conduction edge passes over up to as many empty levels that are spread over fewer than ten atoms.", "notes_on_the_results": {"why_null": "Most of this design's stacks have no gap, so charge can cross their interfaces and pin the line-up. The mean barriers are left null, as are those of each stack with no gap."}, "run_times": ["r²SCAN and HSE06 on the channel's crystal in our DFT code (8 atoms): 26 s on 16 vCPUs (Intel Xeon).", "melt, quench and vibrations of the glass with PET-MAD, 6 runs (104 atoms): 1,940 to 2,462 s each on 4 vCPUs (AMD EPYC).", "r²SCAN relaxation of the glass in our DFT code, 6 runs (104 atoms): 212 to 543 s each on 16 vCPUs (AMD EPYC, Intel Xeon).", "levels of the glass in our DFT code, once with HSE06 and twice with dielectric-dependent PBE0, 6 runs (104 atoms): 396 to 839 s each on 16 vCPUs (AMD EPYC, Intel Xeon).", "melt and quench of the insulator on the channel with PET-MAD, 10 runs (217 atoms): 717 to 1,630 s each on 16 vCPUs (AMD EPYC, Intel Xeon).", "r²SCAN relaxation of the stack in our DFT code, 10 runs (217 atoms): 202 to 380 s each on 16 vCPUs (Intel Xeon)."]}